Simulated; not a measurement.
{"formula": "CsKCd2F6", "space_group": "P4/mmm", "property": "band gap", "method": {"name": "HSE06, without phonons or spin–orbit coupling, but for the values that name the coupling", "program": "dft"}, "notes": ["HSE06's band edges were sought on its k-mesh, at points where the ground state's bands lie at or near their edges, and where its own levels pointed to a narrower gap. So a place that symmetry doesn't fix is usually taken from those bands, and is only rough.", "Coordinates of k are in the reciprocal axes of the conventional cell."], "structure": {"cell": {"a": 4.429, "c": 8.852}, "sites": [["Cs", "1a", 0, 0, 0], ["K", "1b", 0, 0, 0.5], ["Cd", "2h", 0.5, 0.5, 0.2532], ["F", "1c", 0.5, 0.5, 0], ["F", "1d", 0.5, 0.5, 0.5], ["F", "4i", 0, 0.5, 0.2613]], "relaxed_in": "r²SCAN", "starting_structure": "a calculated one, made by putting other elements into a structure from the Materials Project or the Crystallography Open Database and relaxing it with the learned potential PET-OMat"}, "values": {"band_gap_eV": 5.28, "gap_type": "indirect", "valence_top_at": "M", "conduction_bottom_at": "Γ", "least_direct_gap_eV": 6.84, "least_direct_gap_at": "near k = (0.2, 0, 0)", "band_gap_with_spin_orbit_eV": 5.27}, "ground_state": {"method": "r²SCAN", "program": "dft", "energy_above_hull_meV_per_atom": 12, "band_gap_eV": 4.01, "magnetic_order": "none"}, "notes_on_the_results": {"notes": ["The gap with spin–orbit coupling is HSE06's, less the 0.01 eV that the coupling takes from the gap in r²SCAN on this structure."], "on_the_method": {"known_error": "In our tests on ten ionic halides to which it gave 4 to 6 eV, HSE06 was 1.1 to 2.6 eV narrower than the measured band gap."}}, "run_times": {"this_property": ["HSE06 single point with band energies (10 atoms, 75 k-points, bands at 3 k-points): 15 s on 16 vCPUs (Intel Xeon).", "r²SCAN+SOC single point with band energies (10 atoms, 75 k-points, with a search for the band edges over many further k-points): 7 s on 16 vCPUs (Intel Xeon).", "Together these used 5.9 vCPU-minutes.", "Of these, the runs added for a study of the band edges with spin–orbit coupling (methods run: r²SCAN+SOC) used 1.9 vCPU-minutes.", "A calculation may also rest on runs that weren't added for it."]}}